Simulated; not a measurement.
{"fragment": "TiI4", "formula": "TiI4", "face": "C54-TiSi₂(131)", "about": "Part of a network of reactions for the thermal atomic layer deposition of TiSi2 on itself. The slab was cut from the crystal at rev-vdW-DF2's lattice (a = 4.805, b = 8.267, c = 8.541 Å), and is 7.5 Å thick, with its lowest 50% of atoms held and Si and Ti outermost. In rev-vdW-DF2 its surface energy is 10% above that of the lowest face that was tried, (111), at chemical potentials midway between those of the film's equilibria with its two neighbouring solids. In rev-vdW-DF2's tests of this slab with Cl, CO and an adatom, a finer k-mesh than the energies' moved an energy of adsorption by up to 0.01 eV (0.8%), a wider cell (where the site was the same) by 0.008 eV (0.5%), and more held layers by 0.01 eV (0.7%), where the percentages are of those energies' mean size. By rev-vdW-DF2's static energies this ending would take up more Si even at the film's Si-poor limit, so a lone fragment here binds to a face that would probably be partly covered. The film is taken to be this form of the crystal, though it may grow in another, or be amorphous.", "method": "Plane-wave PAW DFT. rev-vdW-DF2 made the structures and vibrations, from starts that learned potentials proposed, and r²SCAN+rVV10, optB88-vdW and RPBE are single points on those structures. optB88-vdW is close kin to rev-vdW-DF2, so their agreement shows little, and RPBE has no dispersion, so it binds large fragments too weakly. A star marks what is adsorbed. Each fragment is alone in its cell on a clean face, where a film that grows is crowded and rough. Energies are electronic, with no zero-point energy unless they say so. The slab is Ti24Si48, with its lowest 36 atoms held, in a cell of 1.11 nm² by 25 Å, with a dipole correction. Its k-mesh is 2×2 shifted for structures and 3×3 shifted for energies, which are extrapolated from a Gaussian smearing of 0.2 eV. Each energy had a search for lower electronic states. rev-vdW-DF2's also tested for a magnet, and the other methods have spin only where it found one. Free molecules and solids were relaxed in rev-vdW-DF2 too, in cells and meshes of their own, and each method has one cutoff for them and the slab. Atoms count as bonded within 1.22 times the sum of their covalent radii plus 0.1 Å, and hollows of different stacking aren't told apart. Wavenumbers are with the slab held still, so by the reduced mass the stretch of a bond to one of its atoms is too low, by up to about half where that atom is much the lighter.", "search": "The learned potential PET-MAD relaxed 112 starts, which were made by bringing the free molecule down onto the face, and as that could put its centre on the slab, 72 more that were docked. It then tried 96 changes to the lowest. Another learned potential relaxed 144 more starts. DFT relaxed 5 of the proposed structures.", "known_errors": ["Against 9 binding energies of H, O and small molecules on Ru, Rh and Ir, derived from measurements, the mean absolute error was 0.33 eV (29% of the mean size) in rev-vdW-DF2, 0.49 (43%) in r²SCAN+rVV10, 0.33 (29%) in optB88-vdW and 0.29 (25%) in RPBE. In rev-vdW-DF2, all of them were too strong. RPBE's error is mostly that of NH₃ and two alkanes, which it binds too weakly or not at all. In rev-vdW-DF2, 7 differences between them of over 0.2 eV (0.61 on average) were 25% off, and 100% had the right sign. So rev-vdW-DF2 missed our pass mark (0.2 eV and 25%, with differences under 50% off and 85% right in sign). Trends between faces are barely tested. No measured case had a halogen, a precursor or a large ligand, or was on Mo or a compound.", "In all 26 whole reactions that were checked against tabulated enthalpies (of metal halides, carbonyls and RuO₄), all four methods put the way from the gaseous precursor to the film too far uphill, by a mean 1.6 to 1.9 eV a molecule (47% to 57% of the mean size). Their spread doesn't show this error, and how it's shared among the steps is unknown.", "A random 75 early fragments were searched again, about three times as hard and from another seed. In rev-vdW-DF2 that found a state over 0.1 eV lower (3% of a mean formation energy) in 6 of them, by at most 0.8 eV. The larger ones among them had had about 50 to 65 starts on PET-MAD, where later ones have 112."], "first_starts_that_became_something_else_on_PET-MAD": {"TiI3* + I*": 40}, "adsorption_energy_eV": {"reaction": "TiI4(g) → TiI4*", "rev-vdW-DF2": -4.06, "r²SCAN+rVV10": -4.24, "optB88-vdW": -3.95, "RPBE": -1.98, "range": "2.26 eV, 64% of their mean size (0.29 eV without RPBE)", "signs": "agree"}, "formation_energy_eV": {"reaction": "Ti(solid) + 4 HI(g) → TiI4* + 2 H2(g)", "rev-vdW-DF2": -8.54, "r²SCAN+rVV10": -9.01, "optB88-vdW": -8.69, "RPBE": -6.35, "range": "2.66 eV, 33% of their mean size (0.47 eV without RPBE)", "signs": "agree"}, "desorption": {"about": "Whole, by detailed balance with an ideal gas, assuming that every collision sticks with no barrier, on 15 sites a nm². It may react sooner. The adsorbate's atoms vibrate harmonically on a rigid slab, with imaginary modes and those under 50 cm⁻¹ raised to that, which understates the entropy of what is loosely bound.", "°C": [200, 300, 400], "rev-vdW-DF2_zero_point_change_on_adsorbing_eV": 0.01, "free_energy_of_adsorption_at_10_Pa_eV": {"rev-vdW-DF2": [-2.63, -2.35, -2.07], "r²SCAN+rVV10": [-2.82, -2.53, -2.25], "optB88-vdW": [-2.52, -2.24, -1.96], "RPBE": [-0.56, -0.28, 0.0]}, "log10_rate_constant_per_s": {"rev-vdW-DF2": [-24.5, -17.2, -12.1], "r²SCAN+rVV10": [-26.5, -18.8, -13.4], "optB88-vdW": [-23.3, -16.2, -11.2], "RPBE": [-2.4, 1.1, 3.5], "range": [24.1, 19.9, 16.9], "range_without_RPBE": [3.2, 2.6, 2.2]}}, "in_rev-vdW-DF2": {"bonded": "Ti to 2 Si and 2 Ti; I to 1 Si and 1 Ti; I to 1 Ti (×3)", "bonds_to_the_slab_Å": {"Ti1–Si(s)": [2.5, 2.58], "Ti1–Ti(s)": [3.09, 3.13], "I2–Si(s)": [2.9], "I2–Ti(s)": [2.96], "I3–Ti(s)": [2.73], "I4–Ti(s)": [2.77], "I5–Ti(s)": [2.93]}, "own_bonds_Å": {"Ti1–I2": 3.07, "Ti1–I3": 2.84, "Ti1–I4": 2.75, "Ti1–I5": 2.75}, "bader_charge_e": -0.69, "bader_charges_e": {"Ti1": 1.26, "I2": -0.44, "I3": -0.52, "I4": -0.52, "I5": -0.48}, "work_function_eV": {"clean": 4.38, "with_it": 4.51}, "d_band_centre_of_the_bonded_atoms_when_clean_eV": 1.09, "largest_move_of_a_slab_atom_Å": 0.36, "wavenumbers_cm-1": "28 38 38 63 67 74 78 83 87 93 109 115 176 238 253", "poses_and_their_eV_above_it_on_the_structures_mesh": [["Ti to 2 Si and 2 Ti; I to 1 Si and 1 Ti; I to 1 Ti (×3)", 0.0], ["Ti to 3 Si and 2 Ti; I to 1 Si and 1 Ti; I to 1 Ti (×3)", 0.0], ["Ti to 3 Si and 2 Ti; I to 1 Ti (×2); I to 2 Ti; I to 1 Si and 1 Ti", 0.2]], "structure_Å": "Ti1 0.00 0.00 1.74; I2 -0.57 -2.99 2.16; I3 0.73 2.57 2.73; I4 -2.57 0.27 2.68; I5 2.58 -0.76 2.31; Si(s) -0.49 0.96 -0.60; Ti(s) 2.09 -0.23 -0.53; Ti(s) -2.57 -0.42 0.00; Si(s) -0.12 -1.47 -0.27; Ti(s) -1.59 -3.50 -0.57; Ti(s) 1.14 2.74 0.04"}, "doubts": ["Some of these results are doubtful; see the notes after them."], "notes_on_the_results": {"doubts": ["In DFT 1 of its 5 starts didn't stay whole, and the lowest of those became TiI3* + I*, so this minimum may be a high and short-lived one, whose energy is no guide to how strongly the face binds it."]}, "run_times": ["a search for a fragment's poses with the learned potential PET-MAD (77 atoms): 1,646 s on 16 vCPUs (Intel Xeon).", "relaxations with a learned potential, and not DFT (77 atoms): 11 s on one shared H100.", "rev-vdW-DF2 relaxation of a slab, 6 runs (72 to 77 atoms): 31 to 266 s each on 16 vCPUs (AMD EPYC, Intel Xeon).", "rev-vdW-DF2 single point on a slab, with a search for lower electronic states, 4 runs (72 to 77 atoms): 14 to 344 s each on 16 vCPUs (AMD EPYC).", "r²SCAN+rVV10 single point on a slab, with a search for lower electronic states, 2 runs (72 to 77 atoms): 104 to 277 s each on 16 vCPUs (AMD EPYC, Intel Xeon).", "optB88-vdW single point on a slab, with a search for lower electronic states, 2 runs (72 to 77 atoms): 31 to 76 s each on 16 vCPUs (AMD EPYC, Intel Xeon).", "RPBE single point on a slab, with a search for lower electronic states, 2 runs (72 to 77 atoms): 29 to 40 s each on 16 vCPUs (AMD EPYC, Intel Xeon).", "rev-vdW-DF2 force constants of an adsorbate by finite differences in the DFT code (77 atoms): 503 s on 16 vCPUs (Intel Xeon)."]}